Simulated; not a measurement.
{"formula": "BaV2O6", "space_group": "C222", "property": "second-order optical susceptibility", "method": {"name": "r²SCAN perturbation theory to third order, for the electrons at low frequency with the ions held", "program": "The DFT code, with our own scripts for the figures over directions", "known_error": "In our tests on 17 crystals with gaps over 1.5 eV in r²SCAN, a main entry was typically 15% from the one measured with infrared light and at worst 3 times it, in NaNO₂, and small entries were far rougher."}, "notes": ["The response has local fields but no excitons, and keeps r²SCAN's own gap, which is about 3.1 eV on its k-mesh, though a mesh can miss the band edges.", "d is half of χ⁽²⁾, in Voigt's notation with x, y and z along a, b and c. Symmetry, and Kleinman's at low frequency, gives the entries that aren't listed, and all change sign in the inverted crystal.", "A powder's d is Kurtz and Perry's root mean square over orientations, which ignores phase matching. The largest d is a size, without its sign.", "The remaining notes are on the crystal's structure and ground state.", "In our tests on thirteen oxides of pentavalent V, the gap in r²SCAN was from 13% narrower than the measured one to 30% wider, and more often wider."], "caution": "Some of these results are doubtful; see the notes after them.", "structure": {"cell": {"a": 8.479, "b": 12.665, "c": 7.929}, "sites": [["Ba", "2a", 0, 0, 0], ["Ba", "4h", 0, 0.1638, 0.5], ["V", "4k", 0.25, 0.25, 0.9345], ["V", "8l", 0.176, 0.4265, 0.2599], ["O", "4j", 0, 0.5, 0.2469], ["O", "8l", 0.094, 0.2257, 0.8178], ["O", "8l", 0.1671, 0.0009, 0.7005], ["O", "8l", 0.1686, 0.3401, 0.4122], ["O", "8l", 0.2242, 0.3668, 0.0613]], "relaxed_in": "r²SCAN", "starting_structure": "a calculated one from the Materials Project"}, "values": {"powder_d_pm_per_V": 0.39, "largest_d_with_pump_and_harmonic_polarised_alike_pm_per_V": 0.53, "light_polarised_for_that_d": "at θ = 55° from z and φ = 45° from x", "d_pm_per_V": {"d14": 0.46}, "refractive_indices_for_light_polarised": {"along a": 1.937, "along b": 1.901, "along c": 1.856}, "miller_ratio_pm_per_V": 0.022}, "ground_state": {"method": "r²SCAN", "program": "dft", "energy_above_hull_meV_per_atom": 0, "magnetic_order": "none"}, "notes_on_the_results": {"notes": ["Miller's ratio is the powder's d over the cube of the mean linear susceptibility. The run bounds its own numerical error at 0.01 pm/V in an entry of d.", "A polar vibration, at 3 cm⁻¹, is too near zero to tell whether the crystal would distort.", "The remaining notes are on the crystal's structure and ground state.", "Only estimates put some other structures of this formula higher, so one may still be lower. They rest partly on a stored DFT result in the DFT code's r²SCAN+rVV10, shifted by a fit to the scale of the DFT code's r²SCAN, and partly on a structure that a learned potential relaxed, and DFT didn't."]}, "run_times": {"this_property": ["r²SCAN DFPT Raman tensors and χ⁽²⁾ with their ground state (27 atoms, 2×2×2 k-mesh, 4×4×4 k-mesh for the field's response in a reduced basis): 72 min on 16 vCPUs (AMD EPYC)."]}}